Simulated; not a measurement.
{"formula": "La4Ir2Ge", "space_group": "I-42d", "property": "orbital make-up of the electronic states", "method": {"name": "r²SCAN, with Löwdin's projections of the states", "program": "our DFT code", "known_error": "In our tests on 61 crystals, our DFT code and VASP agreed within 0.05 eV on a centre and 1 point on a share nine times in ten, but another choice of orbitals often changes a share by 10 to 60% of itself, and typically moves a centre by 0.1 eV, or by 0.3 for an early metal's d and 0.7 for a metal's p."}, "notes": ["Our DFT code projects the states on free atoms' orbitals, made orthogonal by Löwdin's method, and our own script averages over energy, so counts and shares are approximate.", "A shell's centre is the mean energy of the middle 80% of its filled states, over all its element's atoms, and its marks are the means around their 10% and 90% points. Its count includes its share of the bonds, so a formally empty shell has one too.", "Energies are from the Fermi level, and states are counted down to −12 eV, or −17 for La 5d, Ge 4s and Ge 4p. A shell may have gaps between its marks, so its centre is a mean and needn't be a level. Weight in a distant band can pull a mark far out, and the centre too.", "Densities of states are of both spins, and are converged to about 5%, except beside narrow peaks and in dips. Those at the Fermi level are averaged over about 0.1 eV, so beside a steep edge they take in its tail.", "The rest of the states lies in shells that aren't named, such as most elements' outer s, or in no orbital, as between the atoms. Most metals' empty p shells aren't projected on, so their neighbours' counts and shares take in part of that weight.", "The d shell of La is wide enough to take in part of the neighbours' states, so its weight in the filled states and at the Fermi level can be too high.", "The f shell of La is empty in the free atom, so its count is mixed in from other states, and its weight in the filled states and at the Fermi level depends much on the projection.", "These states are calculated without spin–orbit coupling, which would split Ir 5d."], "structure": {"cell": {"a": 9.262, "c": 8.891}, "sites": [["La", "16e", 0.0566, 0.1854, 0.323], ["Ir", "8d", 0.3836, 0.25, 0.125], ["Ge", "4a", 0, 0, 0]], "relaxed_in": "r²SCAN", "starting_structure": "a calculated one from the Alexandria database"}, "values": {"filled_shells": {"La 5d": {"electrons_per_atom": 2.1, "centre_eV": -2.35, "lower_mark_eV": -4.4, "upper_mark_eV": -0.4}, "La 4f": {"electrons_per_atom": 0.2, "centre_eV": -1.86, "lower_mark_eV": -3.1, "upper_mark_eV": -0.4}, "Ir 5d": {"electrons_per_atom": 8.1, "centre_eV": -2.48, "lower_mark_eV": -3.2, "upper_mark_eV": -1.7}, "Ge 4s": {"electrons_per_atom": 1.4, "centre_eV": -7.83, "lower_mark_eV": -8.0, "upper_mark_eV": -6.9}, "Ge 4p": {"electrons_per_atom": 3.0, "centre_eV": -1.51, "lower_mark_eV": -3.1, "upper_mark_eV": -0.7}}, "states_at_the_fermi_level_per_eV_per_atom": 0.8, "mean_states_per_eV_per_atom_in_ranges_from_the_fermi_level": {"−1.5 to 0 eV": 0.61, "−0.3 to 0 eV": 0.74, "0 to 0.3 eV": 0.89, "0 to 1.5 eV": 0.94}, "shares_at_the_fermi_level_percent": {"La 5d": 63, "Ge 4p": 8, "Ir 5d": 8, "La 4f": 6, "the rest": 14}, "states_at_the_fermi_level_per_eV_per_atom_of_its_element": {"La 5d": 0.89, "La 4f": 0.086, "Ir 5d": 0.22, "Ge 4s": 0.025, "Ge 4p": 0.45}}, "ground_state": {"method": "r²SCAN", "program": "our DFT code", "energy_above_hull_meV_per_atom": 66, "magnetic_order": "none"}, "notes_on_the_results": {"notes": ["Within 1.5 eV of the Fermi level the density of states, per eV and atom and averaged over about 0.1 eV, is highest (1.17) at +1.15 eV. Within 1.5 eV of the Fermi level it is lowest (0.025) at −0.60 eV."]}, "run_times": {"this_property": ["Our DFT code, r²SCAN single point with density of states (14 atoms, 6×6×6 k-mesh, 10×10×10 k-mesh for the density of states): 51 s on 16 vCPUs (AMD EPYC)."]}}